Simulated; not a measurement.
{"material": "amorphous SiO₂/largely crystalline HfO₂ with an oxide layer of 75% Zr and 25% La", "family": "dipole layers between amorphous silica and largely crystalline hafnia", "design": {"dopant": "La", "codopant": "Zr", "share": 75}, "added_cations_1e14_per_cm2": {"La": 1.81, "Zr": 5.44}, "method": "Learned potentials made this structure. NEP89 quenched the two films, and PET-MAD relaxed them, and then, with every mass set to 25 u, melted the middle of the stack at 5000 K, held it at 3200 K for 4.5 ps, cooled it to 1400 K in 9 ps and then to 100 K, and relaxed it. r²SCAN at 500 eV (PAW, Γ point, dipole correction) then relaxed it for up to 12 steps, towards 0.12 eV/Å. Atoms tagged 0 stayed where the potentials put them, and those tagged 2 moved as one body. The undoped stacks' and crystalline oxides' values were calculated beforehand in the DFT code, with the same PAW files. A threshold shift is the vacuum step of a blank, which is the same stack with a layer of HfO₂, less this stack's.", "check_against_measurements": "This method missed its check: for six elements, differences between mean shifts were 0.32 V off, where 0.25 was allowed and predicting no change gives 0.44. That supports a large change's direction, and not its size. The other quantities are unchecked. No measured shift was compared for Zr.", "limits": "There is no silicon channel, gate metal or fixed charge, and the layer was put at the interface by hand. The potentials have no explicit long-range electrostatics. PET-MAD's energies favour large dipoles more than r²SCAN's do, so it probably exaggerates differences between layers. The slab's free faces can set its gap. The melt's height is fixed by an assumed volume for each oxide, which the added thickness mostly repeats.", "note": "This is one small glass. Its step scatters from glass to glass by 0.6 to 1.2 V, depending on the layer, so only the mean of many is a prediction. A state's shares are as the DFT code divides it among the atoms, and another division would give other shares.", "zero_of_the_shifts": "The blank only adds HfO₂ to HfO₂, which should shift nothing, yet its vacuum step lies 0.26 ± 0.05 V from that of the stack with no layer, for an unknown cause. So the zero of these shifts is unsure by about that much, and those from the blank were mostly more negative than the measured ones. This layer's mean shift is negative from the blank and positive from the stack with no layer, so the calculation doesn't show which way it moves a threshold.", "threshold_shift_of_all_cells_V": {"mean": -0.254, "standard_error": 0.067, "cells": 128, "mean_from_the_stack_with_no_layer": 0.01}, "r2SCAN": {"vacuum_step_hafnia_less_silica_eV": 0.143, "slab_gap_eV": 2.63, "highest_filled_state_shares": {"Si": 0.0, "O": 0.93, "Hf": 0.06, "Zr": 0.0, "La": 0.0}, "lowest_empty_state_shares": {"Si": 0.5, "O": 0.5, "Hf": 0.0, "Zr": 0.0, "La": 0.0}, "threshold_shift_V": -1.759, "largest_force_left_eV_per_angstrom": 0.075, "dopants": {"La": {"effective_coordination_number": 6.12, "oxygen_bond_angstrom": 2.454, "share_of_its_oxygens_on_Si": 0.15, "share_of_its_oxygens_on_Hf": 0.62}, "Zr": {"effective_coordination_number": 5.21, "oxygen_bond_angstrom": 2.071, "share_of_its_oxygens_on_Si": 0.33, "share_of_its_oxygens_on_Hf": 0.46}}, "Si_O_Si_bridges": 43, "oxygens_on_one_Si": 9, "O_O_bonds": 0}, "structure_from_the_learned_potentials": {"cell_angstrom": [10.5, 10.5, 29.0], "elements": "Si O Si O O O O O O Si O O O O Si Si O Si O Si O O O O Si O Si Si O O Si O O Si Si Si O O O Si O Si O O O Si Si Si Si O O O O O O O O O O O Si Si O O Si O O Si O O O O Hf O O O O O O O O O O O Hf Hf Hf O Hf O O O O O Hf Hf O O Hf O Hf O O O Hf O O O O Hf Hf O O Hf O O O O Hf Hf O O Hf Hf O O Hf O O Hf O O O Hf Hf O O O Hf O Hf O Hf O Zr O O O Zr Zr O O O O O O La O O Zr Zr O O Zr O O La", "tags": "11101010110010101110000110000110000010011010110111100110111000100001110011112122211211121222111221212222121122212221211121121112211112211221222211111111111111111111111", "positions_angstrom": [[5.99, 10.058, 10.54], [10.494, 1.08, 10.308], [2.905, 8.133, 11.761], [9.895, 1.526, 6.056], [3.219, 0.828, 14.454], [2.95, 8.216, 5.333], [4.218, 7.398, 12.363], [3.954, 6.67, 8.758], [9.043, 2.139, 12.236], [10.069, 0.929, 11.905], [7.539, 0.433, 5.287], [5.524, 9.154, 5.258], [1.541, 7.202, 11.66], [8.316, 4.594, 7.699], [7.924, 9.137, 12.411], [4.426, 3.384, 8.581], [1.124, 10.052, 15.006], [7.12, 4.871, 8.663], [2.371, 2.129, 10.258], [0.412, 2.685, 6.598], [1.203, 8.597, 7.245], [1.874, 0.763, 8.223], [1.94, 2.366, 6.182], [7.362, 5.801, 9.864], [8.164, 6.413, 11.24], [10.326, 4.081, 6.033], [7.068, 9.426, 5.728], [8.041, 10.284, 8.328], [0.317, 2.795, 8.227], [5.565, 8.665, 9.8], [1.976, 0.051, 13.691], [9.375, 7.399, 7.279], [2.1, 6.208, 6.828], [9.219, 7.242, 5.661], [4.06, 9.236, 5.988], [2.875, 1.327, 7.033], [0.938, 0.958, 12.788], [3.12, 4.274, 8.253], [8.546, 5.795, 5.336], [8.245, 2.529, 13.622], [6.515, 9.903, 12.054], [1.636, 7.568, 6.055], [8.123, 8.018, 11.223], [5.764, 4.244, 8.228], [6.624, 2.462, 13.503], [3.883, 1.954, 10.906], [8.265, 1.59, 6.164], [4.189, 8.268, 9.048], [0.568, 6.773, 10.44], [4.736, 3.103, 10.112], [7.399, 10.431, 9.78], [0.289, 7.352, 5.128], [3.415, 0.221, 5.989], [9.736, 5.992, 11.024], [3.067, 8.638, 10.175], [9.588, 9.929, 7.992], [3.889, 2.326, 12.434], [4.719, 0.579, 10.513], [9.257, 10.056, 12.265], [7.849, 1.303, 7.743], [10.303, 8.498, 8.042], [2.657, 5.803, 8.302], [1.438, 5.884, 9.382], [7.112, 9.356, 7.36], [8.732, 4.411, 6.155], [4.313, 8.902, 7.539], [8.168, 8.371, 5.127], [1.098, 1.726, 9.301], [2.536, 9.4, 12.7], [0.014, 8.041, 9.571], [4.19, 2.051, 7.679], [7.878, 3.098, 5.662], [5.954, 9.957, 19.337], [4.47, 5.724, 16.499], [0.648, 5.712, 20.256], [5.97, 3.132, 15.96], [0.722, 4.252, 23.872], [8.135, 3.179, 19.803], [4.223, 4.252, 23.872], [0.722, 9.501, 23.873], [9.474, 1.843, 21.863], [2.792, 1.67, 18.33], [4.699, 8.161, 19.105], [7.723, 9.5, 23.872], [2.668, 4.818, 16.719], [2.461, 1.173, 16.35], [6.043, 6.612, 19.629], [4.224, 9.501, 23.872], [2.382, 10.161, 19.116], [5.974, 9.818, 22.053], [5.971, 1.845, 21.863], [9.474, 9.818, 22.052], [7.928, 5.896, 20.254], [9.408, 7.144, 15.58], [2.388, 6.537, 19.605], [2.472, 8.35, 23.443], [4.22, 7.06, 23.81], [2.615, 6.938, 17.55], [9.474, 3.101, 23.445], [9.681, 6.89, 18.43], [4.224, 5.686, 22.342], [7.725, 4.251, 23.873], [7.726, 7.059, 23.813], [4.224, 1.811, 23.819], [9.197, 8.059, 19.92], [2.473, 4.57, 22.054], [8.849, 1.514, 17.608], [3.352, 3.106, 15.833], [9.474, 4.565, 22.05], [5.974, 3.1, 23.446], [9.474, 8.35, 23.444], [7.533, 0.606, 20.266], [0.723, 7.059, 23.817], [4.225, 0.439, 22.347], [2.467, 7.096, 21.859], [4.161, 0.056, 20.181], [0.724, 1.81, 23.818], [8.596, 4.601, 17.32], [9.372, 4.718, 19.255], [4.511, 7.959, 17.056], [2.475, 1.848, 21.864], [8.785, 9.542, 16.303], [2.279, 2.801, 19.842], [2.473, 3.102, 23.447], [0.988, 0.805, 20.203], [9.556, 9.796, 19.226], [6.07, 2.789, 19.877], [5.974, 4.568, 22.054], [5.974, 7.094, 21.861], [9.418, 1.371, 19.55], [1.53, 8.388, 19.446], [4.201, 5.94, 20.284], [2.411, 4.546, 18.648], [7.724, 0.436, 22.345], [0.723, 5.688, 22.343], [0.958, 0.032, 17.508], [6.141, 9.475, 17.306], [7.723, 1.809, 23.815], [0.725, 0.438, 22.346], [4.172, 3.122, 20.278], [7.726, 5.685, 22.343], [9.476, 7.093, 21.861], [5.973, 8.351, 23.442], [2.474, 9.822, 22.055], [7.539, 8.01, 15.886], [6.04, 4.602, 18.828], [7.189, 5.918, 15.237], [6.489, 6.94, 17.595], [6.33, 4.895, 16.818], [9.424, 5.163, 15.573], [0.911, 5.351, 15.961], [7.23, 8.389, 19.84], [3.326, 9.678, 17.223], [5.88, 1.406, 18.48], [8.624, 1.38, 14.741], [0.176, 3.142, 19.399], [0.547, 8.152, 16.91], [5.423, 7.945, 15.201], [7.599, 8.426, 13.816], [4.725, 2.988, 14.144], [5.694, 6.598, 13.599], [4.748, 4.895, 13.813], [8.906, 3.912, 14.137], [10.02, 0.758, 16.126], [7.216, 5.896, 12.4], [0.853, 2.211, 15.962], [6.823, 1.03, 16.393]]}, "structure_after_r2SCAN": {"cell_angstrom": [10.5, 10.5, 29.0], "elements": "Si O Si O O O O O O Si O O O O Si Si O Si O Si O O O O Si O Si Si O O Si O O Si Si Si O O O Si O Si O O O Si Si Si Si O O O O O O O O O O O Si Si O O Si O O Si O O O O Hf O O O O O O O O O O O Hf Hf Hf O Hf O O O O O Hf Hf O O Hf O Hf O O O Hf O O O O Hf Hf O O Hf O O O O Hf Hf O O Hf Hf O O Hf O O Hf O O O Hf Hf O O O Hf O Hf O Hf O Zr O O O Zr Zr O O O O O O La O O Zr Zr O O Zr O O La", "tags": "11101010110010101110000110000110000010011010110111100110111000100001110011112122211211121222111221212222121122212221211121121112211112211221222211111111111111111111111", "positions_angstrom": [[5.967, 10.066, 10.528], [10.468, 1.026, 10.252], [2.874, 8.092, 11.7], [9.895, 1.526, 6.056], [3.154, 0.722, 14.387], [2.95, 8.216, 5.333], [4.192, 7.357, 12.254], [3.954, 6.67, 8.758], [8.97, 2.075, 12.115], [10.024, 0.88, 11.847], [7.539, 0.433, 5.287], [5.524, 9.154, 5.258], [1.52, 7.146, 11.626], [8.316, 4.594, 7.699], [7.889, 9.103, 12.374], [4.426, 3.384, 8.581], [1.009, 9.962, 14.874], [7.113, 4.889, 8.644], [2.34, 2.151, 10.219], [0.412, 2.685, 6.598], [1.203, 8.597, 7.245], [1.874, 0.763, 8.223], [1.94, 2.366, 6.182], [7.34, 5.918, 9.754], [8.132, 6.429, 11.167], [10.326, 4.081, 6.033], [7.068, 9.426, 5.728], [8.041, 10.284, 8.328], [0.317, 2.795, 8.227], [5.547, 8.666, 9.798], [1.906, -0.014, 13.612], [9.375, 7.399, 7.279], [2.1, 6.208, 6.828], [9.219, 7.242, 5.661], [4.06, 9.236, 5.988], [2.875, 1.327, 7.033], [0.903, 0.929, 12.704], [3.12, 4.274, 8.253], [8.546, 5.795, 5.336], [8.142, 2.486, 13.486], [6.498, 9.916, 12.037], [1.636, 7.568, 6.055], [8.088, 8.029, 11.145], [5.764, 4.244, 8.228], [6.53, 2.452, 13.322], [3.839, 1.931, 10.873], [8.265, 1.59, 6.164], [4.179, 8.267, 9.046], [0.544, 6.75, 10.406], [4.717, 3.088, 10.111], [7.374, 10.441, 9.764], [0.289, 7.352, 5.128], [3.415, 0.221, 5.989], [9.698, 5.98, 10.951], [3.017, 8.633, 10.121], [9.588, 9.929, 7.992], [3.777, 2.246, 12.4], [4.685, 0.567, 10.462], [9.238, 10.002, 12.234], [7.849, 1.303, 7.743], [10.303, 8.498, 8.042], [2.657, 5.803, 8.302], [1.412, 5.87, 9.342], [7.112, 9.356, 7.36], [8.732, 4.411, 6.155], [4.313, 8.902, 7.539], [8.168, 8.371, 5.127], [1.074, 1.714, 9.29], [2.484, 9.35, 12.623], [0.019, 8.048, 9.564], [4.19, 2.051, 7.679], [7.878, 3.098, 5.662], [5.847, 9.814, 19.209], [4.39, 5.628, 16.37], [0.527, 5.561, 20.104], [5.894, 3.019, 15.826], [0.597, 4.086, 23.714], [8.019, 3.035, 19.656], [4.098, 4.087, 23.715], [0.598, 9.336, 23.715], [9.35, 1.677, 21.705], [2.686, 1.544, 18.224], [4.595, 8.018, 18.946], [7.598, 9.334, 23.714], [2.576, 4.741, 16.587], [2.352, 1.087, 16.258], [5.93, 6.466, 19.491], [4.1, 9.335, 23.715], [2.259, 10.032, 18.996], [5.849, 9.652, 21.895], [5.847, 1.679, 21.706], [9.35, 9.652, 21.894], [7.811, 5.746, 20.099], [9.298, 7.041, 15.488], [2.264, 6.396, 19.462], [2.348, 8.185, 23.286], [4.095, 6.895, 23.652], [2.501, 6.809, 17.4], [9.349, 2.935, 23.288], [9.572, 6.756, 18.284], [4.099, 5.52, 22.185], [7.601, 4.086, 23.716], [7.601, 6.894, 23.655], [4.1, 1.645, 23.662], [9.076, 7.908, 19.78], [2.348, 4.404, 21.896], [8.731, 1.393, 17.466], [3.265, 3.015, 15.741], [9.35, 4.399, 21.892], [5.849, 2.935, 23.288], [9.35, 8.184, 23.286], [7.423, 0.456, 20.11], [0.599, 6.893, 23.659], [4.1, 0.273, 22.189], [2.343, 6.931, 21.701], [4.043, -0.104, 20.037], [0.6, 1.644, 23.661], [8.49, 4.473, 17.169], [9.26, 4.565, 19.112], [4.393, 7.845, 16.921], [2.35, 1.682, 21.707], [8.66, 9.471, 16.122], [2.168, 2.689, 19.715], [2.349, 2.937, 23.29], [0.856, 0.644, 20.058], [9.432, 9.629, 19.052], [5.954, 2.65, 19.739], [5.85, 4.403, 21.897], [5.85, 6.928, 21.703], [9.306, 1.216, 19.402], [1.417, 8.25, 19.287], [4.077, 5.806, 20.125], [2.29, 4.418, 18.5], [7.6, 0.27, 22.188], [0.598, 5.522, 22.185], [0.83, -0.05, 17.381], [6.047, 9.333, 17.182], [7.599, 1.644, 23.657], [0.6, 0.272, 22.188], [4.062, 3.001, 20.141], [7.601, 5.519, 22.186], [9.352, 6.928, 21.703], [5.849, 8.185, 23.285], [2.35, 9.656, 21.898], [7.441, 7.906, 15.815], [5.934, 4.46, 18.678], [7.083, 5.827, 15.092], [6.414, 6.809, 17.466], [6.256, 4.786, 16.693], [9.349, 5.066, 15.446], [0.822, 5.238, 15.8], [7.11, 8.244, 19.715], [3.188, 9.546, 17.089], [5.76, 1.26, 18.346], [8.509, 1.339, 14.606], [0.058, 2.993, 19.247], [0.453, 8.068, 16.799], [5.341, 7.852, 15.078], [7.539, 8.332, 13.727], [4.645, 2.947, 14.072], [5.657, 6.516, 13.51], [4.657, 4.839, 13.682], [8.811, 3.873, 13.966], [9.908, 0.667, 15.983], [7.189, 5.848, 12.288], [0.748, 2.11, 15.817], [6.719, 0.892, 16.272]]}, "run_times": ["melt and quench of 2 cells with the learned potential PET-MAD, 64 runs (167 atoms): 2,457 to 5,868 s each on 4 vCPUs (AMD EPYC, Intel Xeon).", "r²SCAN relaxation, 128 runs (167 atoms): 83 to 925 s each on 16 vCPUs (AMD EPYC, Intel Xeon).", "HSE06 single point, 4 runs (167 atoms): 431 to 597 s each on 16 vCPUs (AMD EPYC)."]}